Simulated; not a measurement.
{"property": "core-level binding energies and their shifts (XPS)", "surface": "α-cristobalite SiO₂(101) with 4.9 single silanols per nm²", "species": "What this step leaves on the surface.", "step": "Oxidant's insertion, on α-cristobalite SiO₂(101) with 4.9 single silanols per nm²: first MgCp₂ binds at O–H and loses Cp as CpH; and in this step O₃ adds across a C–C bond of the grafted group's Cp", "equation": "O–Mg(C₅H₅)* + O₃ → O–Mg(C₅H₅O₃)*", "notation": "A star marks what is bound to the surface. The atoms before a grafted atom count the surface's hydrogens that its ligands have taken, and it may be bonded to more. Cp is cyclopentadienyl.", "molecules": ["MgCp₂, bis(cyclopentadienyl)magnesium", "O₃, ozone"], "structure_from": "r²SCAN+rVV10 in our DFT code relaxed it, after a search with a learned potential. In that functional the step's energy is -1.81 eV, where a negative one is downhill. That doesn't show that the step occurs, and the product may have lower forms.", "series": ["Core levels after a step on several surfaces: first MgCp₂ binds at X–H and loses Cp as CpH; and in this step O₃ adds across a C–C bond of the grafted group's Cp, changing the surface", "Core levels after a step on α-cristobalite SiO₂(101) with 4.9 single silanols per nm²: first M(C₅H₅)₂ binds at O–H and loses Cp as CpH; and in this step O₃ adds across a C–C bond of the grafted group's Cp, changing the central atom M", "Core levels after a step on α-cristobalite SiO₂(101) with 4.9 single silanols per nm²: first MgL₂ binds at O–H and loses L as HL; and in this step O₃ adds across a C–C bond of the grafted group's L, changing the ligand L"], "slab": "The slab was cut from the bulk crystal, with two sheets of tetrahedra. Its lowest layers are held at the bulk's places, and their cut bonds are capped with H. Its top was annealed with the learned potential PET-MAD-S 1.6, and r²SCAN+rVV10 then chose among several forms. Here its cell has 67 O, 32 Si, 20 H, Mg and 5 C in all, on 1.63 nm², which makes 0.61 of the added species per nm².", "definition": "A binding energy is the energy that takes one electron out of that atom's core shell, with the other electrons relaxed and the nuclei held, as in the main line of an X-ray photoelectron spectrum (XPS). It counts from the clean face's vacuum level, with the substrate's own lines held where they are on the clean face, as spectra are aligned in practice. A measured spectrum counts from the sample's Fermi level, and so lies several eV lower, so it's the distances between the lines here, the substrate's included, that compare with one. A shift is this line less the other, so that a positive one is a higher binding energy. Its initial-state part is the change in the depth of the shell's Kohn–Sham level without a hole, and its final-state part is the rest, which is negative where the hole is better screened. Satellites, multiplets and vibrations are left out.", "method": "Plane-wave PAW DFT in VASP 6.6.1, in r²SCAN, HSE06 and PBEsol, all on that one structure, with a cutoff of 450 eV, real-space projectors, Gaussian smearing of 0.05 eV, the Γ point, and the Coulomb kernel cut off across the vacuum. The PAW files are O, Si_GW, H, Mg_GW and C. Each energy is the difference of two self-consistent total energies, with and without the hole (ΔSCF). The hole is spherical and has no spin, and the rest of the core is frozen. The runs have no spin. The electron leaves the slab. Our own classical correction turns the thin slab, with a hole in every cell, into a thick solid with one hole. It treats the hole as a charge in a layered dielectric (after Komsa and Pasquarello, Phys. Rev. Lett. 110, 095505, 2013), whose permittivity is the slab's own answer to a field in r²SCAN. With a hole the bands' fillings are held, with few or no empty bands, so VASP's warnings of too few bands and of their order are expected. The energy is minimised until a step gains under 3 meV, or for at most 16 steps (twice, if those still gain over 30), in PBEsol from the ground state's orbitals, and then in each other functional from the last one's. That aims at the state which grows out of the ground state, though where the hole pulls an empty level down, electrons can drift into it. Charges are Bader's, from critic2, and count the hole's own. They're only a rough guide to a shift, since a hole makes its atom's basin swell, and the border between two atoms of one element moves easily. So a species' gain of Bader electrons overstates what the hole draws from the slab, most of all where its atom is bonded to the surface. A bond here is a distance within about 0.4 Å of the sum of two covalent radii.", "scale": "The calculation gives only differences, so each functional is made to match one measured line of each element, which no shift depends on: Mg 2p3/2 at 49.5 eV from the Fermi level in magnesium (as given by the X-Ray Data Booklet), with HSE06 made to match r²SCAN on MgCp2 gas instead; O 1s at 539.9 eV in H2O gas (as given by Ozaki et al., 2016); C 1s at 290.84 eV in CH4 gas (as given by Wang and Chong, 2025); Si 2p3/2 at 107.1 eV in SiH4 gas (our estimate from the 107.3 eV that Ozaki et al., 2016 give for Si 2p, which we take for the doublet's centre). ", "known_errors": "Our lab check was on OH, water and small molecules on oxides, half of them on TiO₂. r²SCAN missed 14 measured shifts between two lines of one element in one sample by 0.30 eV on average, or 11% of their mean size (HSE06 by 0.31 eV and PBEsol by 0.29 eV), and by 1.1 at most, and had the right sign in 14 of the 14 of 0.2 eV or more. It missed 4 distances between lines of unlike elements by 0.34 eV on average, or 0.16% (HSE06 by 0.26 eV and PBEsol by 0.53 eV), and by 0.5 at most. That met our own marks. It had no case like this one, with such a species on this sort of substrate, so these values' errors may be larger. The scale of Mg is set in a metallic crystal, and carries over to other materials less well. On such scales r²SCAN's binding energies of gases were off from measurements by -0.1 to +0.1 eV for Sn, -1.2 to -0.3 eV for Ti, -1.1 to -0.3 eV for Cr, +0.3 to +0.4 eV for Fe and +0.2 to +0.9 eV for Co (at most 0.3%), and no other element was tested. A distance between such a line and another element's has that error too, and shifts between like compounds should be surer. On the molecules by which we chose the PAW files, r²SCAN's shifts differed on average from those of all-electron PySCF, whose whole core relaxes, by 0.29 eV for Mg (12%; 4 molecules; 0.07 eV in the final-state part alone), 0.03 eV for O (2%; 8 molecules; 0.05 eV in the final-state part alone), 0.05 eV for C (1%; 10 molecules; 0.03 eV in the final-state part alone) and 0.18 eV for Si (7%; 6 molecules; 0.11 eV in the final-state part alone). In tests on a few insulators and semiconductors, a line moved by 0.03 eV on average and 0.16 at most with the holes twice as far apart, at the same coverage (21 holes, in PBEsol); by 0.03 eV on average and 0.10 at most with a thicker slab (9 holes, in PBEsol); by 0.01 eV on average and 0.08 at most with a finer k-mesh (15 holes, in PBEsol); by 0.03 eV on average and 0.13 at most with a cutoff of 600 eV and exact projectors (9 holes, in r²SCAN). Between our thin slabs of one compound, the distance of the substrate's own lines from each other varies by up to about 0.4 eV (0.7 in SrTiO₃). No shift of a surface species from a free molecule was checked against measurements, and such a one also has the error of the face's vacuum level. The lines are for this coverage, and include the field of the species in the other cells. In three PBEsol tests outside metals, a quarter of the coverage moved a line by 0.14 to 0.37 eV, or 14 to 27% of the species' change to the vacuum level. A line also depends on its structure: bonds 0.02 Å shorter moved one molecule's Hf 4f by 0.22 eV.", "doubts_on_the_structure": ["Each line's atom is described by its bonds in the structure that was used."], "substrate": {"about": "Its own lines are of a hole on one atom near the clean slab's middle, which is only 4 Å under its outermost atoms, moved by their initial-state shifts to the mean of that element's atoms there.", "binding_energy_eV": {"Si 2p3/2": {"r²SCAN": 108.64, "HSE06": 108.69, "PBEsol": 108.4}, "O 1s": {"r²SCAN": 537.97, "HSE06": 537.95, "PBEsol": 537.94}}, "electronic_permittivity_in_the_slab's_middle_in_r²SCAN": 2.2, "change_of_the_vacuum_level_from_the_clean_face's_in_r²SCAN_eV": -0.44}, "lines": [{"line": "Mg 2p3/2", "atom": "Mg1", "which_is": "Mg in C5H5MgO3, bonded to C and O, and to 4 O of the surface", "atoms_like_it_with_itself": 1, "bond_lengths_ang": {"C": [2.24], "O": [2.36], "surface O": [1.88, 2.2, 2.27, 2.44]}, "height_over_the_clean_face's_outermost_heavy_atom_ang": 0.4, "binding_energy_eV": {"r²SCAN": 55.99, "HSE06": 56.1, "PBEsol": 55.8}, "shifts": [{"from": "free MgCp2's Mg bonded to 10 C", "eV": {"r²SCAN": -0.67, "HSE06": -0.56, "PBEsol": -0.7}, "initial-state_part_in_r²SCAN_eV": -0.21, "final-state_part_in_r²SCAN_eV": -0.46}], "in_r²SCAN": {"bader_charge_without_and_with_the_hole_e": [1.68, 2.21], "species'_gain_of_bader_electrons_with_the_hole": 0.2, "correction_for_the_hole's_images_already_included_eV": 2.18}}, {"line": "O 1s", "atom": "O2", "which_is": "O in C5H5MgO3, bonded to O, C and Mg", "atoms_like_it_with_itself": 1, "bond_lengths_ang": {"O": [1.47], "C": [1.48], "Mg": [2.36]}, "height_over_the_clean_face's_outermost_heavy_atom_ang": 1.5, "doubt": "Its energy was slow to settle, probably as electrons drifted into a level that the hole pulls down. So every functional's value may include some or all of that transfer, and a measured line may be split, or lie higher. ", "binding_energy_eV": {"r²SCAN": 539.15, "HSE06": 539.42, "PBEsol": 539.22}, "shifts": [{"from": "the substrate's own line", "eV": {"r²SCAN": 1.18, "HSE06": 1.47, "PBEsol": 1.28}, "initial-state_part_in_r²SCAN_eV": 2.12, "final-state_part_in_r²SCAN_eV": -0.94}, {"from": "free O3's O bonded to O", "eV": {"r²SCAN": -2.6, "HSE06": -2.34, "PBEsol": -2.55}, "initial-state_part_in_r²SCAN_eV": -0.46, "final-state_part_in_r²SCAN_eV": -2.14}], "in_r²SCAN": {"bader_charge_without_and_with_the_hole_e": [-0.63, -0.4], "species'_gain_of_bader_electrons_with_the_hole": 0.07, "correction_for_the_hole's_images_already_included_eV": 2.31}}, {"line": "C 1s", "atom": "C3", "which_is": "C in C5H5MgO3, bonded to H, 2 C and Mg", "atoms_like_it_with_itself": 1, "bond_lengths_ang": {"H": [1.09], "C": [1.45, 1.49], "Mg": [2.24]}, "height_over_the_clean_face's_outermost_heavy_atom_ang": 2.7, "binding_energy_eV": {"r²SCAN": 289.12, "HSE06": 289.12, "PBEsol": 289.32}, "shifts": [{"from": "free MgCp2's C bonded to H, 2 C and Mg", "eV": {"r²SCAN": -0.85, "HSE06": -0.89, "PBEsol": -0.77}, "initial-state_part_in_r²SCAN_eV": -0.25, "final-state_part_in_r²SCAN_eV": -0.6}], "in_r²SCAN": {"bader_charge_without_and_with_the_hole_e": [-0.31, -1.24], "species'_gain_of_bader_electrons_with_the_hole": 0.07, "correction_for_the_hole's_images_already_included_eV": 2.34}}, {"line": "O 1s", "atom": "O4", "which_is": "O in C5H5MgO3, bonded to 2 O", "atoms_like_it_with_itself": 1, "bond_lengths_ang": {"O": [1.44, 1.47]}, "height_over_the_clean_face's_outermost_heavy_atom_ang": 1.5, "doubt": "Its energy was slow to settle, probably as electrons drifted into a level that the hole pulls down. So every functional's value may include some or all of that transfer, and a measured line may be split, or lie higher. ", "binding_energy_eV": {"r²SCAN": 539.81, "HSE06": 540.17, "PBEsol": 539.78}, "shifts": [{"from": "the substrate's own line", "eV": {"r²SCAN": 1.84, "HSE06": 2.22, "PBEsol": 1.84}, "initial-state_part_in_r²SCAN_eV": 3.12, "final-state_part_in_r²SCAN_eV": -1.28}, {"from": "free O3's O bonded to 2 O", "eV": {"r²SCAN": -7.49, "HSE06": -7.35, "PBEsol": -7.47}, "initial-state_part_in_r²SCAN_eV": -4.48, "final-state_part_in_r²SCAN_eV": -3.01}], "in_r²SCAN": {"bader_charge_without_and_with_the_hole_e": [-0.06, -0.01], "species'_gain_of_bader_electrons_with_the_hole": 0.07, "correction_for_the_hole's_images_already_included_eV": 2.32}}, {"line": "O 1s", "atom": "O5", "which_is": "O in C5H5MgO3, bonded to O and C", "atoms_like_it_with_itself": 1, "bond_lengths_ang": {"O": [1.44], "C": [1.48]}, "hydrogen_bonds": ["accepted from O, 1.76 Å from the H"], "height_over_the_clean_face's_outermost_heavy_atom_ang": 2.1, "doubt": "Its energy was slow to settle, probably as electrons drifted into a level that the hole pulls down. So every functional's value may include some or all of that transfer, and a measured line may be split, or lie higher. ", "binding_energy_eV": {"r²SCAN": 539.29, "HSE06": 539.54, "PBEsol": 539.38}, "shifts": [{"from": "the substrate's own line", "eV": {"r²SCAN": 1.31, "HSE06": 1.59, "PBEsol": 1.43}, "initial-state_part_in_r²SCAN_eV": 2.13, "final-state_part_in_r²SCAN_eV": -0.82}, {"from": "free O3's O bonded to O", "eV": {"r²SCAN": -2.46, "HSE06": -2.22, "PBEsol": -2.4}, "initial-state_part_in_r²SCAN_eV": -0.46, "final-state_part_in_r²SCAN_eV": -2.0}], "in_r²SCAN": {"bader_charge_without_and_with_the_hole_e": [-0.56, -0.34], "species'_gain_of_bader_electrons_with_the_hole": 0.09, "correction_for_the_hole's_images_already_included_eV": 2.31}}, {"line": "C 1s", "atom": "C6", "which_is": "C in C5H5MgO3, bonded to H, O and 2 C", "atoms_like_it_with_itself": 2, "bond_lengths_ang": {"H": [1.09], "O": [1.48], "C": [1.48, 1.57]}, "height_over_the_clean_face's_outermost_heavy_atom_ang": 3.3, "binding_energy_eV": {"r²SCAN": 292.23, "HSE06": 292.4, "PBEsol": 292.25}, "shifts": [{"from": "free MgCp2's C bonded to H, 2 C and Mg", "eV": {"r²SCAN": 2.26, "HSE06": 2.39, "PBEsol": 2.17}, "initial-state_part_in_r²SCAN_eV": 2.47, "final-state_part_in_r²SCAN_eV": -0.21}], "in_r²SCAN": {"bader_charge_without_and_with_the_hole_e": [0.4, -0.6], "species'_gain_of_bader_electrons_with_the_hole": 0.06, "correction_for_the_hole's_images_already_included_eV": 2.37}}, {"line": "C 1s", "atom": "C7", "which_is": "C in C5H5MgO3, bonded to H and 2 C", "atoms_like_it_with_itself": 1, "bond_lengths_ang": {"H": [1.08], "C": [1.36, 1.48]}, "height_over_the_clean_face's_outermost_heavy_atom_ang": 3.5, "binding_energy_eV": {"r²SCAN": 289.37, "HSE06": 289.39, "PBEsol": 289.52}, "shifts": [{"from": "free MgCp2's C bonded to H, 2 C and Mg", "eV": {"r²SCAN": -0.6, "HSE06": -0.62, "PBEsol": -0.56}, "initial-state_part_in_r²SCAN_eV": 0.07, "final-state_part_in_r²SCAN_eV": -0.67}], "in_r²SCAN": {"bader_charge_without_and_with_the_hole_e": [-0.1, -1.2], "species'_gain_of_bader_electrons_with_the_hole": 0.07, "correction_for_the_hole's_images_already_included_eV": 2.37}}, {"line": "C 1s", "atom": "C8", "which_is": "C in C5H5MgO3, bonded to H and 2 C", "atoms_like_it_with_itself": 1, "bond_lengths_ang": {"H": [1.08], "C": [1.36, 1.45]}, "height_over_the_clean_face's_outermost_heavy_atom_ang": 3.1, "binding_energy_eV": {"r²SCAN": 290.35, "HSE06": 290.45, "PBEsol": 290.41}, "shifts": [{"from": "free MgCp2's C bonded to H, 2 C and Mg", "eV": {"r²SCAN": 0.38, "HSE06": 0.44, "PBEsol": 0.33}, "initial-state_part_in_r²SCAN_eV": 0.8, "final-state_part_in_r²SCAN_eV": -0.42}], "in_r²SCAN": {"bader_charge_without_and_with_the_hole_e": [-0.05, -1.18], "species'_gain_of_bader_electrons_with_the_hole": 0.06, "correction_for_the_hole's_images_already_included_eV": 2.37}}, {"line": "O 1s", "atom": "O9", "which_is": "surface O bonded to H and Si, and to Mg of the species", "atoms_like_it_with_itself": 1, "bond_lengths_ang": {"H": [0.99], "Si": [1.64], "species Mg": [2.2]}, "hydrogen_bonds": ["donated to O, 1.76 Å from the H"], "height_over_the_clean_face's_outermost_heavy_atom_ang": 0.1, "binding_energy_eV": {"r²SCAN": 538.61, "HSE06": 538.62, "PBEsol": 538.54}, "shifts": [{"from": "the substrate's own line", "eV": {"r²SCAN": 0.64, "HSE06": 0.67, "PBEsol": 0.6}, "initial-state_part_in_r²SCAN_eV": 0.41, "final-state_part_in_r²SCAN_eV": 0.23}], "in_r²SCAN": {"bader_charge_without_and_with_the_hole_e": [-1.53, -0.89], "correction_for_the_hole's_images_already_included_eV": 2.12}}, {"line": "O 1s", "atom": "O10", "which_is": "surface O bonded to H and Si, and to Mg of the species", "atoms_like_it_with_itself": 1, "bond_lengths_ang": {"H": [0.97], "Si": [1.66], "species Mg": [2.27]}, "height_over_the_clean_face's_outermost_heavy_atom_ang": 0.0, "binding_energy_eV": {"r²SCAN": 539.29, "HSE06": 539.29, "PBEsol": 539.19}, "shifts": [{"from": "the substrate's own line", "eV": {"r²SCAN": 1.32, "HSE06": 1.33, "PBEsol": 1.25}, "initial-state_part_in_r²SCAN_eV": 0.98, "final-state_part_in_r²SCAN_eV": 0.34}], "in_r²SCAN": {"bader_charge_without_and_with_the_hole_e": [-1.47, -0.88], "correction_for_the_hole's_images_already_included_eV": 2.11}}, {"line": "O 1s", "atom": "O11", "which_is": "surface O bonded to 2 Si, and to Mg of the species", "atoms_like_it_with_itself": 1, "bond_lengths_ang": {"Si": [1.63, 1.64], "species Mg": [2.44]}, "height_over_the_clean_face's_outermost_heavy_atom_ang": -1.7, "binding_energy_eV": {"r²SCAN": 538.37, "HSE06": 538.35, "PBEsol": 538.32}, "shifts": [{"from": "the substrate's own line", "eV": {"r²SCAN": 0.39, "HSE06": 0.4, "PBEsol": 0.38}, "initial-state_part_in_r²SCAN_eV": 0.5, "final-state_part_in_r²SCAN_eV": -0.11}], "in_r²SCAN": {"bader_charge_without_and_with_the_hole_e": [-1.64, -0.93], "correction_for_the_hole's_images_already_included_eV": 1.98}}, {"line": "O 1s", "atom": "O12", "which_is": "surface O bonded to Si, and to Mg of the species", "atoms_like_it_with_itself": 1, "bond_lengths_ang": {"Si": [1.57], "species Mg": [1.88]}, "height_over_the_clean_face's_outermost_heavy_atom_ang": -0.4, "binding_energy_eV": {"r²SCAN": 535.56, "HSE06": 535.5, "PBEsol": 535.62}, "shifts": [{"from": "the substrate's own line", "eV": {"r²SCAN": -2.41, "HSE06": -2.46, "PBEsol": -2.32}, "initial-state_part_in_r²SCAN_eV": -2.18, "final-state_part_in_r²SCAN_eV": -0.23}], "in_r²SCAN": {"bader_charge_without_and_with_the_hole_e": [-1.6, -0.86], "correction_for_the_hole's_images_already_included_eV": 2.04}}], "agreement_of_the_functionals": {"shifts_whose_sign_they_agree_on": 15, "shifts_whose_sign_they_disagree_on": 0, "their_mean_span": "0.17 eV, or 10% of the shifts' mean size"}, "clean_face's_top_atoms'_binding_energies_in_r²SCAN_eV": ["O bonded to H and Si, 0.3 Å deep: 538.52", "O bonded to 2 Si, 1.3 Å deep: 538.13", "O bonded to 2 Si, 1.9 Å deep: 538.04", "O bonded to 2 Si, 2.9 Å deep: 537.98"], "structure": {"about": "In Å, with z along the outward normal. The atoms with lines are numbered, and the rest of the species and the slab's nearest atoms follow.", "cell_ang": [[12.857, 0.0, 0.0], [-2.052, 12.692, 0.0], [0.0, 0.0, 23.0]], "atoms": ["Mg1 0.00 0.00 0.00", "O2 1.24 1.71 1.04", "C3 -0.06 0.11 2.24", "O4 2.69 1.93 1.05", "O5 3.13 0.69 1.64", "C6 2.28 0.55 2.84", "C7 1.93 -0.87 3.04", "C8 0.63 -1.08 2.69", "O9 2.03 -0.81 -0.29", "O10 -1.14 1.92 -0.43", "O11 1.01 0.44 -2.18", "O12 -1.14 -1.21 -0.87", "C 0.93 1.21 2.40", "H 2.63 -1.62 3.37", "H 0.15 -2.05 2.73", "H -1.08 0.28 2.57", "H 0.66 2.08 3.01", "H 2.80 1.07 3.65", "H -0.78 2.48 0.28", "H 2.59 -0.49 0.45", "Si -1.37 -1.99 -2.21", "Si 2.41 -0.32 -1.81", "Si -0.11 0.38 -3.37", "Si -1.22 2.73 -1.88", "O -1.13 1.59 -3.01", "O -0.01 3.78 -1.81", "O -0.85 -1.04 -3.47", "O 0.62 0.71 -4.76", "O 2.64 -1.52 -2.86", "O 3.67 0.68 -1.77", "O -0.54 -3.40 -2.31", "O -2.91 -2.44 -2.55", "O -2.61 3.51 -2.11", "O -4.30 -0.26 -2.25"]}, "run_times": ["the ground state of a slab in VASP, in PBEsol and then r²SCAN and then HSE06, with its answer to a field (125 atoms): 1,886 s on 16 vCPUs (AMD EPYC).", "a core hole of a slab in VASP, in PBEsol and then r²SCAN and then HSE06, 12 runs (125 atoms): 581 to 1,200 s each on 16 vCPUs (AMD EPYC, Intel Xeon)."]}